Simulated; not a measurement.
{"formula": "NiRhTaO6", "space_group": "P4_2nm", "property": "a calculation that gave no result", "of": {"calculation": "a switching path"}, "method": {"name": "a switching path, for the crystal as relaxed in r²SCAN+U (U = 2.4 eV on Ni)", "program": "The DFT code for the ground state"}, "notes": ["The remaining notes are on the crystal's structure and ground state.", "The magnetic orders were compared without spin–orbit coupling, which is strong on Rh, and can change which is lowest.", "r²SCAN+U can choose the wrong magnetic order, or give one to a crystal that really has none."], "caution": "Some of these results are doubtful; see the notes after them.", "structure": {"cell": {"a": 4.615, "c": 9.118}, "sites": [["Ni", "2a", 0, 0, 0], ["Rh", "2a", 0, 0, 0.3345], ["Ta", "2a", 0, 0, 0.6662], ["O", "4c", 0.1942, 0.1942, 0.5011], ["O", "4c", 0.1971, 0.1971, 0.1715], ["O", "4c", 0.207, 0.207, 0.8279]], "relaxed_in": "r²SCAN+U (U = 2.4 eV on Ni)", "starting_structure": "a calculated one from the Alexandria database"}, "ground_state": {"method": "r²SCAN+U", "program": "dft", "energy_above_hull_meV_per_atom": 77, "magnetic_order": "antiferromagnetic"}, "notes_on_the_results": {"notes": ["Those differ slightly, which adds to the error of any difference between the runs, and can by itself fail a check.", "The polarisation would be the change from a reference, a non-polar structure halfway to the reversed crystal, and each one that DFT was given couldn't be relaxed, or changed too far as it relaxed. The search found only far references, which take a large shear, or a shift of over 1.2 Å for some atom or 0.56 Å as a root mean square. A real crystal may well not switch by so long a route.", "The remaining notes are on the crystal's structure and ground state.", "The crystal has moments on Rh, which has no U, and in our tests on such compounds the gap in r²SCAN+U was typically a third of HSE06's."]}, "run_times": {"this_calculation": ["The learned potential PET-OMat, screening of polarisation-switching paths (36 atoms, 2 paths): 17 s on 4 vCPUs (Intel Xeon).", "r²SCAN+U relaxation, with its SCF unconverged, 2 runs (36 atoms, 75 k-points, spin-polarised): 3.7 min (1 step) and 3.9 min on 16 vCPUs.", "r²SCAN+U relaxation, stopped by an error, 2 runs (36 atoms, 75 k-points, spin-polarised, 40 steps): 61 to 82 min each on 32 vCPUs (AMD EPYC).", "r²SCAN+U relaxation, 5 runs (36 atoms, spin-polarised): from 97 s (48 k-points, 8 steps) to 2.6 min (120 k-points, 8 steps) on 16 vCPUs, summing to 10 min.", "r²SCAN+U single point, 4 runs (36 atoms, spin-polarised): from 25 s (96 k-points) to 93 s (240 k-points) on 16 vCPUs, summing to 3.4 min.", "r²SCAN+U relaxation, 4 runs (36 atoms, 75 k-points, spin-polarised): from 25 min to 33 min (both of those: 21 steps) on 16 vCPUs, summing to 2.0 h.", "Together these used 113 vCPU-hours."]}}